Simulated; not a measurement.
{"formula": "Rb4Sc3PuTe8", "space_group": "R-3m", "property": "relaxed structure and formation energy", "method": {"name": "r²SCAN+rVV10", "program": "dft", "known_error": "On compounds of Pa to Cm in our tests, with or without rVV10, it missed over 50 measured formation enthalpies by 0.07 to 0.08 eV per atom and 147 volumes by 2.2% on average."}, "notes": ["A learned potential took the relaxation's first steps, and DFT finished it. No distortion of lower symmetry was looked for, except any that an order of spins or orbitals brings, so the crystal may be unstable against one.", "The values with spin–orbit coupling rest on a further run, with no atom moved and the spins started along c. All the others leave it out. With Pa to Cm we haven't tested the coupling's effect on the formation energy against measurement, and it can differ much between functionals and between programs.", "The hull is built from a list of measured and predicted phases of these elements, in the same method. Most of those were relaxed by a learned potential and then loosely by DFT, which in a few left the potential's cell as it was.", "In our tests the cohesive energies of 22 transition metals missed by 0.4 eV per atom on average, and a compound carries its elements' errors in proportion.", "In our tests the cohesive energies of Th to Cm missed by up to 1 eV per atom.", "The density takes Pu's mass number as 244.", "A label such as Rb1 counts that element's sites, in the structure's order.", "The formation energy is relative to bcc Rb, hcp Sc (ferromagnetic in r²SCAN+rVV10, unlike the real metal; the moments lower that metal by about 40 meV per Sc atom), distorted δ-Pu (not its usual form, antiferromagnetic in r²SCAN+rVV10, unlike the real metal) and trigonal Te.", "Our list of phases has no other structure of this formula, so none was compared.", "A partly filled 5f shell has several states in r²SCAN, and a calculation can end in one that is up to 0.1 eV per atom above the lowest, with another gap and another ranking of the magnetic orders.", "The moments on plutonium are the spins alone, without the orbital moment, which opposes the spin and is usually as large or larger. The real moments on plutonium, and their order, may be quite different, or they may vanish. With five 5f electrons plutonium's real moment is about 1 μB at most, and with six it is zero, so a larger spin here doesn't mean a larger real moment.", "Plutonium has no stable isotope, so this crystal is radioactive.", "With moments on an open 5f shell, the gap in r²SCAN+rVV10 was typically one to two thirds of HSE06's in our tests, both without spin–orbit coupling, which may narrow them.", "r²SCAN+rVV10 can choose the wrong magnetic order, or give one to a crystal that really has none."], "caution": "Some of these results are doubtful; see the notes after them.", "values": {"formation_energy_eV_per_atom": -1.459, "energy_above_hull_meV_per_atom": 10, "cohesive_energy_eV_per_atom": 3.94, "band_gap_eV": 0.74, "density_g_per_cm3": 5.18, "volume_Å3_per_atom": 34.89, "magnetic_order": "antiferromagnetic", "kind_of_order_is_decided_in_this_method": false, "net_moment_μB_per_formula_unit": 0.0, "formation_energy_with_spin_orbit_eV_per_atom": -1.447, "band_gap_with_spin_orbit_eV": 0.66, "dimensions_of_bonding": 3, "is_polar": false, "nearest_neighbours_Å": {"Sc–Te": 2.97, "Pu–Te": 3.11, "Rb–Te": 3.52}, "neighbours": {"Rb1": "6 Te at 3.52 Å", "Rb2": "6 Te (2 at 3.63 and 4 at 3.64 Å) [RbTe₆ octahedron, angles 74 to 106°]", "Sc": "6 Te (4 at 2.97 and 2 at 2.99 Å) [ScTe₆ octahedron, angles 85 to 95°]", "Pu": "6 Te at 3.11 Å [PuTe₆ octahedron, angles 85 to 95°]", "Te1": "3 Sc at 2.99 Å and 3 Rb at 3.63 Å", "Te2": "2 Sc at 2.97 Å, 1 Pu at 3.11 Å and 3 Rb (1 at 3.52 and 2 at 3.64 Å)"}, "lowest_mixture_of_other_formulas": [{"formula": "RbScTe2", "space_group": "R-3m", "share_of_atoms": 0.75, "formation_energy_eV_per_atom": -1.474, "structure_is_by_analogy": true}, {"formula": "RbPuTe2", "space_group": "R-3m", "share_of_atoms": 0.25, "formation_energy_eV_per_atom": -1.453, "structure_is_by_analogy": true}], "energy_above_that_mixture_meV_per_atom": 10}, "structure": {"cell": {"a": 8.769, "c": 25.152}, "sites": [["Rb", "3a", 0, 0, 0], ["Rb", "9e", 0.5, 0, 0], ["Sc", "9d", 0.5, 0, 0.5], ["Pu", "3b", 0, 0, 0.5], ["Te", "6c", 0, 0, 0.2301], ["Te", "18h", 0.1593, 0.8407, 0.1015]], "relaxed_in": "r²SCAN+rVV10", "before_relaxation": {"source": "a calculated one from the Alexandria database", "space_group": "R-3m", "cell": {"a": 8.825, "c": 25.48}, "sites": [["Rb", "3a", 0, 0, 0], ["Rb", "9e", 0.5, 0, 0], ["Sc", "9d", 0.5, 0, 0.5], ["Pu", "3b", 0, 0, 0.5], ["Te", "6c", 0, 0, 0.2295], ["Te", "18h", 0.1597, 0.8403, 0.1025]]}}, "notes_on_the_results": {"notes": ["Its opposed spins lie so far apart that its lead over parallel ones probably comes from another filling of the orbitals, and not from their coupling, so the kind of order isn't decided.", "Through its 6 Te, Sc shares edges with 4 Sc and 2 Pu. Through its 6 Te, Pu shares edges with 6 Sc. That count leaves out Rb.", "In its magnetic order, a distortion strains the crystal by up to 0.3%, which is averaged out in the structure that is given.", "Whether the band gap is direct is left open, since the calculated cell, of 32 atoms, is nearly 8 copies of a smaller one, whose bands it folds together.", "Spin–orbit coupling changes the gap by at most a third, and on average narrows the direct gaps by under a third of the least one, so the bands are taken not to be inverted by it. Its band edges weren't searched for again with spin–orbit coupling, so its gap with that may be too wide."]}, "run_times": {"relaxation_and_ground_state": ["The learned potential PET-OMat, first guess at the structure, which DFT may not use (16 atoms): 8 s on 4 vCPUs (Intel Xeon).", "r²SCAN+rVV10 single point (16 atoms, 25 k-points, spin-polarised): 1.9 min on 4 vCPUs (Intel Xeon).", "r²SCAN+rVV10 single point, 8 runs (spin-polarised): from 24 s (16 atoms, 50 k-points, light settings) to 7.0 min (32 atoms, 48 k-points) on 16 vCPUs, summing to 14 min.", "r²SCAN+rVV10 relaxation, 2 runs (spin-polarised): 71 s (16 atoms, 50 k-points, 6 steps) and 8.7 min (32 atoms, 24 k-points, 4 steps) on 16 vCPUs.", "r²SCAN+rVV10 single point with band energies, 3 runs (32 atoms, spin-polarised): from 94 s (15 k-points, bands at 11 k-points) to 5.7 min (48 k-points, bands at 61 k-points) on 16 vCPUs (AMD EPYC), summing to 10 min.", "r²SCAN+rVV10+SOC single point with band energies (32 atoms, 15 k-points, bands at 11 k-points): 25 min on 16 vCPUs (Intel Xeon).", "Together these used 16 vCPU-hours."]}}